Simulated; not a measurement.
{"formula": "Pd6Cu5As", "space_group": "Immm", "property": "relaxed structure and formation energy", "method": {"name": "r²SCAN", "program": "dft", "known_error": "On alloys and other crystals with few anions or none in our tests, it missed measured formation enthalpies by 0.05 eV per atom and volumes by 1.5% on average. Its competing phases and elements may have used any of our builds. Put on one zero, their energies agreed within 0.13 meV per atom in nine of ten, but about one magnetic run in fifty ended in another state."}, "notes": ["A learned potential took the relaxation's first steps, and DFT finished it. No distortion of lower symmetry was looked for, except any that an order of spins or orbitals brings, so the crystal may be unstable against one.", "The hull is built from a list of measured and predicted phases of these elements, in the same method. Most of those were relaxed by a learned potential and then loosely by DFT, which in a few left the potential's cell as it was.", "In our tests the cohesive energies of 22 transition metals missed by 0.4 eV per atom on average, and a compound carries its elements' errors in proportion.", "The states at the Fermi level are averaged over about 0.1 eV.", "A label such as Pd1 counts that element's sites, in the structure's order.", "The formation energy is relative to fcc Pd (ferromagnetic in r²SCAN, unlike the real metal; the moments lower that metal by about 10 meV per Pd atom), fcc Cu and black As (not its usual form).", "Our list of phases has no other structure of this formula, so none was compared."], "values": {"formation_energy_eV_per_atom": -0.205, "energy_above_hull_meV_per_atom": 0, "cohesive_energy_eV_per_atom": 4.12, "band_gap_eV": 0.0, "states_at_fermi_level_per_eV_per_atom": 0.29, "unenhanced_sommerfeld_coefficient_mJ_per_K2_per_mol_of_atoms": 0.68, "density_g_per_cm3": 10.56, "volume_Å3_per_atom": 13.52, "magnetic_order": "none", "dimensions_of_bonding": 3, "is_polar": false, "nearest_neighbours_Å": {"Pd–As": 2.52, "Pd–Cu": 2.52}, "neighbours": {"Pd1": "2 As at 2.56 Å, 6 Cu (2 at 2.63, 2 at 2.68 and 2 at 2.71 Å) and 5 Pd (4 at 2.85 and 1 at 3.06 Å)", "Pd2": "1 As at 2.52 Å, 7 Cu at 2.52 to 2.66 Å and 4 Pd (2 at 2.85 and 2 at 2.95 Å)", "Cu1": "8 Pd (4 at 2.61 and 4 at 2.68 Å) and 4 Cu at 2.85 Å", "Cu2": "8 Pd (4 at 2.63 and 4 at 2.66 Å) and 4 Cu (2 at 2.77 and 2 at 2.85 Å)", "Cu3": "8 Pd (2 at 2.52, 4 at 2.59 and 2 at 2.71 Å), 2 Cu at 2.77 Å and 2 As at 3.03 Å", "As": "8 Pd (4 at 2.52 and 4 at 2.56 Å) and 4 Cu at 3.03 Å [AsPd₈ cube]"}, "lowest_mixture_of_other_formulas": [{"formula": "Pd3Cu4", "space_group": "R-3", "share_of_atoms": 0.467, "formation_energy_eV_per_atom": -0.121, "structure_is_from": "Alexandria"}, {"formula": "Pd3As", "space_group": "I-4", "share_of_atoms": 0.333, "formation_energy_eV_per_atom": -0.368, "structure_is_from": "the Materials Project"}, {"formula": "PdCu3", "space_group": "P4/mmm", "share_of_atoms": 0.2, "formation_energy_eV_per_atom": -0.102, "structure_is_from": "the Materials Project"}], "energy_above_that_mixture_meV_per_atom": -6}, "structure": {"cell": {"a": 4.094, "b": 6.512, "c": 12.17}, "sites": [["Pd", "4g", 0, 0.265, 0], ["Pd", "8l", 0, 0.2394, 0.3371], ["Cu", "2b", 0, 0.5, 0.5], ["Cu", "4i", 0, 0, 0.1626], ["Cu", "4j", 0.5, 0, 0.3163], ["As", "2c", 0.5, 0.5, 0]], "relaxed_in": "r²SCAN", "before_relaxation": {"source": "a calculated one from the Alexandria database", "space_group": "Immm", "cell": {"a": 4.13, "b": 6.64, "c": 12.265}, "sites": [["Pd", "4g", 0, 0.267, 0], ["Pd", "8l", 0, 0.2384, 0.3371], ["Cu", "2b", 0, 0.5, 0.5], ["Cu", "4i", 0, 0, 0.1618], ["Cu", "4j", 0.5, 0, 0.316], ["As", "2c", 0.5, 0.5, 0]]}}, "notes_on_the_results": {"notes": ["The relaxed crystal is itself among the listed phases, one from Alexandria.", "No lower state came from starting with parallel spins."]}, "run_times": {"relaxation_and_ground_state": ["The learned potential PET-MAD, first guess at the structure, which DFT may not use (12 atoms): 12 s on 4 vCPUs (AMD EPYC).", "r²SCAN single point, 5 runs (12 atoms): from 16 s (192 k-points, light settings) to 43 s (540 k-points) on 4 vCPUs (AMD EPYC), summing to 2.1 min.", "r²SCAN relaxation, 2 runs (12 atoms): 23 s (240 k-points, 8 steps) and 24 s (540 k-points, 6 steps) on 16 vCPUs (AMD EPYC).", "r²SCAN single point with band energies (12 atoms, 300 k-points, bands at 233 k-points): 15 s on 16 vCPUs (AMD EPYC).", "Together these used 26 vCPU-minutes."]}}